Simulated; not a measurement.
{"step": "MoBr2* → MoBr* + Br*", "face": "Mo(321)", "about": "Part of a network of reactions for the thermal atomic layer deposition of Mo on itself. The slab was cut from the crystal at rev-vdW-DF2's lattice (a = 3.149 Å), and is 8.2 Å thick, with its lowest 45% of atoms held. It has narrow (110) terraces, between close-packed steps. In rev-vdW-DF2's tests of this slab with Cl, CO and an adatom, a finer k-mesh than the energies' moved an energy of adsorption by up to 0.02 eV (0.9%), a wider cell (where the site was the same) by 0.010 eV (0.5%), and more held layers by 0.007 eV (0.4%), where the percentages are of those energies' mean size.", "method": "Plane-wave PAW DFT in our DFT code. rev-vdW-DF2 made the structures and vibrations, from starts that learned potentials proposed, and r²SCAN+rVV10, optB88-vdW and RPBE are single points on those structures. optB88-vdW is close kin to rev-vdW-DF2, so their agreement shows little, and RPBE has no dispersion, so it binds large fragments too weakly. A star marks what is adsorbed. Each fragment is alone in its cell on a clean face, where a film that grows is crowded and rough. Energies are electronic, with no zero-point energy unless they say so. The slab is Mo66, with its lowest 30 atoms held, in a cell of 1.11 nm² by 25 Å, with a dipole correction. Its k-mesh is 2×2 shifted for structures and 3×3 for energies, which are extrapolated from a Gaussian smearing of 0.2 eV. Each energy had a search for lower electronic states. rev-vdW-DF2's also tested for a magnet, and the other methods have spin only where it found one. Wavenumbers are with the slab held still, so by the reduced mass the stretch of a bond to one of its atoms is too low, by up to about half where that atom is much the lighter. Reactants and products are each at their lowest found, and apart, from runs that aren't among those timed here. Atoms count as bonded within 1.22 times the sum of their covalent radii plus 0.1 Å, and hollows of different stacking aren't told apart.", "search": "The learned potential PET-MAD began 18 scans and 40 guesses with the bonds half made, and refined the lowest, which it also tried at 24 other places. Another learned potential climbed from 32 copies of the lowest tops. DFT tried 4 of the lowest paths, and a lower one may exist. Moves between sites and conformers are taken to be faster than the step. One calculator jumped between all these structures, which is the likely cause of any warning on its trajectory's energy.", "known_errors": ["Against 15 barriers of small molecules on Ru, Rh, Ir and NiAl, derived from measurements (three are those of functionals that match molecular beams, one of them RPBE), the mean absolute error was 0.41 eV (46% of the mean size) in rev-vdW-DF2, 0.50 (55%) in r²SCAN+rVV10, 0.35 (39%) in optB88-vdW and 0.16 (18%) in RPBE. On average rev-vdW-DF2 put the 7 from the gas 0.56 eV (77%) too low, the 5 splittings on the surface 0.29 eV (31%) too low and the 3 recombinations 0.28 eV (22%) too high. In rev-vdW-DF2, 29 differences between them of over 0.2 eV (0.87 on average) were 58% off, and 86% had the right sign. So rev-vdW-DF2 missed our pass mark (0.2 eV and 25%, with differences under 50% off and 85% right in sign). RPBE met it. Trends between faces are barely tested. No measured case had a halogen, a precursor or a large ligand, or was on Mo or a silicide.", "In all 26 whole reactions that were checked against tabulated enthalpies (of metal halides, carbonyls and RuO₄), all four methods put the way from the gaseous precursor to the film too far uphill, by a mean 1.6 to 1.9 eV a molecule (47% to 57% of the mean size). Their spread doesn't show this error, and how it's shared among the steps is unknown.", "A random 162 steps were searched again on PET-MAD alone, about three times as hard and from another seed. In rev-vdW-DF2 its top was over 0.1 eV lower (about 14% of a typical barrier) in 24, and that much higher in 11. Only 10 of the lower ones were converged saddles that lead to the products, and those were at most 0.5 eV lower.", "As a test of the program alone, VASP made r²SCAN+rVV10 single points on the same structures for 1099 steps of smaller fragments without spin. Its barriers differed from our DFT code's by a mean 0.004 eV (0.6% of their mean size), and by at most 0.03."], "outcome": "The top is a saddle that was converged on DFT's forces, with a negative curvature along its mode. DFT relaxations from its two sides gave the structures before and after it. Those could stop at 0.05 eV/Å, so either may be a shelf and no true minimum.", "top_above_the_reactants_eV": {"rev-vdW-DF2": 0.07, "r²SCAN+rVV10": 0.04, "optB88-vdW": 0.09, "RPBE": 0.05, "range": "0.05 eV, of values near zero (0.05 eV without RPBE)"}, "reaction_energy_eV": {"rev-vdW-DF2": -0.28, "r²SCAN+rVV10": -0.35, "optB88-vdW": -0.28, "RPBE": -0.42, "range": "0.14 eV, 42% of their mean size (0.07 eV without RPBE)", "signs": "agree"}, "rates": {"about": "By transition-state theory, at kT/h over the highest in free energy of the top and the two sides, with no tunnelling, diffusion or count of equivalent paths. Where two fragments meet, a constant is per site, and is to be multiplied by both coverages. The adsorbate's atoms vibrate harmonically on a rigid slab, with imaginary modes and those under 50 cm⁻¹ raised to that, which understates the entropy of what is loosely bound.", "°C": [200, 300, 400], "forward": {"rev-vdW-DF2_zero_point_change_to_the_top_eV": -0.01, "rev-vdW-DF2_prefactor_over_the_top_at_300_°C_per_s": "2.3e+12", "log10_rate_constant_per_s": {"rev-vdW-DF2": [11.7, 11.8, 11.9], "r²SCAN+rVV10": [12.0, 12.1, 12.1], "optB88-vdW": [11.4, 11.6, 11.7], "RPBE": [11.9, 12.0, 12.0], "range": [0.6, 0.5, 0.4], "range_without_RPBE": [0.6, 0.5, 0.4]}}, "backward": {"rev-vdW-DF2_zero_point_change_to_the_top_eV": -0.01, "rev-vdW-DF2_prefactor_over_the_top_at_300_°C_per_s": "2.0e+12", "log10_rate_constant_per_s": {"rev-vdW-DF2": [8.6, 9.3, 9.7], "r²SCAN+rVV10": [8.3, 9.0, 9.5], "optB88-vdW": [8.4, 9.1, 9.6], "RPBE": [7.3, 8.2, 8.8], "range": [1.3, 1.1, 0.9], "range_without_RPBE": [0.3, 0.3, 0.2]}}}, "in_rev-vdW-DF2": {"apart": {"MoBr2*": "Mo to 6 Mo; Br to 1 Mo; Br to 2 Mo", "MoBr*": "Mo to 6 Mo; Br to 2 Mo", "Br*": "Br to 2 Mo"}, "along_the_path": {"before": {"eV_against_the_top_on_the_structures_mesh": -0.01, "parting_Mo1–Br2_Å": 2.77, "bonded": "Mo to 6 Mo; Br to 2 Mo (×2)"}, "top": {"eV_against_the_top_on_the_structures_mesh": 0.0, "parting_Mo1–Br2_Å": 2.96, "bonded": "Mo to 6 Mo; Br to 2 Mo (×2)"}, "after": {"eV_against_the_top_on_the_structures_mesh": -0.35, "parting_Mo1–Br2_Å": 5.19, "bonded": "Mo to 6 Mo; Br to 2 Mo (×2)"}}, "at_the_top": {"bonds_to_the_slab_Å": {"Mo1–Mo(s)": [2.42, 2.62, 2.7, 2.95, 2.97, 2.98], "Br2–Mo(s)": [2.71, 2.75], "Br3–Mo(s)": [2.7, 2.71]}, "own_bonds_Å": {"Mo1–Br2": 2.96, "Mo1–Br3": 2.71}, "bader_charge_e": -0.9, "bader_charges_e": {"Mo1": 0.18, "Br2": -0.55, "Br3": -0.54}, "work_function_eV": {"clean": 4.45, "with_it": 4.44}, "d_band_centre_of_the_bonded_atoms_when_clean_eV": -0.19, "largest_move_of_a_slab_atom_Å": 0.12, "wavenumbers_cm-1": "32i 65 73 76 102 121 140 169 216", "structure_Å": "Mo1 0.00 0.00 0.72; Br2 2.38 1.26 1.95; Br3 -1.66 -1.35 2.39; Mo(s) -0.90 0.21 -1.52; Mo(s) 1.15 -1.69 -1.41; Mo(s) 0.06 2.60 -0.74; Mo(s) 2.09 0.72 -0.69; Mo(s) -2.84 -0.57 0.08; Mo(s) -0.84 -2.48 0.08; Mo(s) 3.01 3.15 0.05"}}, "run_times": ["a search for a fragment's poses with the learned potential PET-MAD (69 atoms): 280 s on 16 vCPUs (AMD EPYC).", "a search for a step's saddles with the learned potential PET-MAD (69 atoms): 548 s on 16 vCPUs (Intel Xeon).", "rev-vdW-DF2 search for a saddle and its ends in our DFT code, with the learned potential PET-MAD choosing the steps, 2 runs (69 atoms): 697 to 750 s each on 16 vCPUs (AMD EPYC, Intel Xeon).", "rev-vdW-DF2 relaxation of a slab in our DFT code (66 atoms): 29 s on 16 vCPUs (AMD EPYC).", "rev-vdW-DF2 single point on a slab in our DFT code, with a search for lower electronic states, 3 runs (66 to 69 atoms): 16 to 300 s each on 16 vCPUs (AMD EPYC).", "r²SCAN+rVV10 single point on a slab in our DFT code, with a search for lower electronic states, 2 runs (66 to 69 atoms): 117 to 1,835 s each on 16 vCPUs (AMD EPYC, Intel Xeon).", "optB88-vdW single point on a slab in our DFT code, with a search for lower electronic states, 2 runs (66 to 69 atoms): 36 to 168 s each on 16 vCPUs (AMD EPYC, Intel Xeon).", "RPBE single point on a slab in our DFT code, with a search for lower electronic states, 2 runs (66 to 69 atoms): 32 to 34 s each on 16 vCPUs (AMD EPYC).", "searches for saddles and their ends with a learned potential, and not DFT (69 atoms): 22 s on one shared H100.", "rev-vdW-DF2 force constants of an adsorbate by finite differences in our DFT code (69 atoms): 213 s on 16 vCPUs (AMD EPYC)."]}